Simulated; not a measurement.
{"title": "GeH₄(g) + H* → GeH₃* + H₂(g), at a surface Si atom on H-covered Si(001)-2×1, strained by −3.0% in its plane", "sort": "exchange with a surface group", "process": "epitaxy on Si from the vapour, or its doping, pretreatment or contamination", "equation": "GeH₄(g) + H* → GeH₃* + H₂(g)", "surface": "H-covered Si(001)-2×1, strained by −3.0% in its plane: rows of dimers, eight to a cell. Each dangling bond bears H. The site is a surface Si atom. In the equation, * marks a group on the surface.", "molecules": ["germane"], "series": [{"series": "exchange with a surface group, as the strain changes (reaction: GeH₄(g) + H* → GeH₃* + H₂(g); crystal: Si; face: (001)-2×1; cover of the other sites: H; at a surface Si atom)", "what_changes": "the strain", "here": "strained by −3.0% in its plane"}, {"series": "exchange with a surface group, as the reaction changes (crystal: Si; face: (001)-2×1; cover of the other sites: H; strain: strained by −3.0% in its plane; at a surface Si atom)", "what_changes": "the reaction", "here": "GeH₄(g) + H* → GeH₃* + H₂(g)"}], "method": {"slab": "The slab has 7 atomic layers, and was built, before its strain, at the bulk's r²SCAN+rVV10 lattice constants. Its lowest two layers are held, as is the underside's ending of H. The top's reconstruction and cover were chosen, and weren't tested against others. For this record DFT relaxed all but the 64 held atoms of the slab's 160 (Si₁₁₂H₄₈), in a periodic cell of 14.91 by 14.91 Å at 90° (2.22 nm²) that is 27.5 Å high.", "dft": "Plane-wave PAW DFT in our DFT code, with a cutoff of 510 eV (around which the plane waves fade out), the single k-point (0.25, 0.25), Gaussian smearing of 0.02 eV and a dipole correction. Each gas is one molecule in a box, at the same cutoff. Structures were converged on r²SCAN+rVV10's own forces, to 0.03 eV/Å unless a doubt says otherwise, by our optimiser, in which a learned potential only chooses the next point. Each energy is then a single point with a search for lower electronic states, magnetic ones included. The values in HSE06-D3(BJ), rev-vdW-DF2, RPBE and ωB97M-V are such single points on r²SCAN+rVV10's structures, and not those methods' own minima or saddles. RPBE has no dispersion term, so can put a state that dispersion binds, as it does a large adsorbed molecule, far too high.", "search": "Paths were searched with the potential PET-MAD (PET-MAD-S 1.6, learned from r²SCAN without spin), with D3(BJ) added. From 2 choices of reacting atoms it relaxed 112 poses with the bonds half made, tried to climb from 17 of them to saddles, and drove the bonds from 10 other starts, and found 7 paths, repeats included. The choices were of these sorts: the two bonds swap partners; the molecule's Ge atom gives one of its own H atoms to the leaving group, and takes the surface's. 3 of the lowest paths were then tried in DFT. The record gives one that runs downhill from the gas if there is one, and otherwise the lowest, preferring those without side reactions. Each saddle has a negative curvature in DFT, and was followed down on both sides. A lower path, or another reaction altogether, may exist. Any barrier between the gas and the path's start wasn't searched for in DFT.", "clusters": "A value “on a cluster” is the slab's in ωB97M-V, plus the named method's less ωB97M-V's on H14GeSi4, which is cut from each structure around the reacting atoms, with H on its 8 cut bonds. A gas is its own cluster. Those runs are our DFT code's, all-electron and scalar-relativistic, with the functionals in x2c-TZVPPall with added diffuse functions, and with no counterpoise correction. CCSD(T) is on restricted Hartree–Fock orbitals, with a frozen core and frozen natural orbitals, in x2c-TZVPPall, and MP2 adds the step to x2c-QZVPPall with diffuse functions, without extrapolating. Whatever the cluster leaves out, such as most of a molecule's binding by dispersion, stays the hybrid's. As a test of the cut, the change from r²SCAN+rVV10 to ωB97M-V in the reaction energy differs by 0.05 eV between cluster and slab, or 16% of that value.", "zero_point_terms": "They are harmonic, from the vibrations of 11 atoms at and around the reacting bonds, with all the others held. Each is for r²SCAN+rVV10's own states, and needn't suit a method whose value is between others.", "warnings": "The optimiser's points go through the program's interface for dynamics, which can warn of a trajectory's energy whenever the search jumps to an unrelated structure. A real change of electronic state at a given structure shows against its single point, and is then listed as a doubt."}, "known_errors": ["This sort of step hasn't been checked against measurements. Where 17 of our saddles' energies from the gas were set against experiments, mostly for small molecules on silicon and metals, r²SCAN+rVV10 was off by 0.38 eV on average (70% of their mean size), and too low in 16. On the same structures the error was 0.30 eV (55%) in rev-vdW-DF2, 0.28 eV (51%) in RPBE.", "In 94 random steps of this kind, a second search with two to four times the tries found a path more than 0.1 eV lower, or one with no barrier, in 6, where barriers averaged 1.0 eV. Six slower ones hadn't ended, and neither search can find a mechanism that wasn't among its routes.", "On our structures, mostly of non-metals, VASP's single points repeated 133 of r²SCAN+rVV10's barriers to 0.008 eV on average (1% of their mean size), and 159 reaction energies to 0.012 eV (1%). A finer k-mesh moved such values by under 0.01 eV on average (under 1%), and by 0.17 eV at most.", "Energies are electronic ones, extrapolated to no smearing, with no zero-point, thermal or entropy terms and no spin–orbit coupling. They hold for this slab and coverage, and the slab's size wasn't varied for this case."], "doubts": ["Some of these results are doubtful; see the notes after them."], "reacting_bonds": {"site_and_mechanism": "the two bonds swap partners", "bonds_to_form": ["Ge161–Si11", "H162–H159"], "bonds_to_break": ["Ge161–H162", "Si11–H159"]}, "outcome": "One saddle was found on the path.", "values": [{"quantity": "barrier", "definition": "The energy of the saddle less that of the path's start.", "eV": null}, {"quantity": "saddle's energy from the gas", "definition": "The energy of the saddle less that of the reactants apart. It's negative where the saddle lies below the gas's level.", "eV": null}, {"quantity": "reverse barrier", "definition": "The energy of the saddle less that of the path's end.", "eV": null}, {"quantity": "largest rise", "definition": "Each method's own largest rise from one state to a later one, between the reactants and the products, among the states that it calculated. In r²SCAN+rVV10 it's from the path's start to the saddle.", "eV": null}, {"quantity": "adsorption energy", "definition": "The energy of the path's start less that of the reactants apart. It's negative where the gas binds, before it reacts. Only places near the reacting sites were searched.", "eV": {"r²SCAN+rVV10": -0.16, "CCSD(T) on a cluster": -0.23, "HSE06-D3(BJ)": -0.27, "rev-vdW-DF2": -0.16, "RPBE": 0.17, "ωB97M-V": -0.23}, "agreement": "The slab's 4 methods with dispersion agree on the sign, and span 0.11 eV, or 69% of r²SCAN+rVV10's value. RPBE, without dispersion, has the opposite sign to r²SCAN+rVV10.", "zero_point_term_to_add_eV": {"r²SCAN+rVV10": 0.03}}, {"quantity": "reaction energy", "definition": "The energy of the products apart less that of the reactants apart. It's negative where the step releases energy. The surface after was relaxed from this path's end, and may not be in its lowest form.", "eV": {"r²SCAN+rVV10": -0.29, "CCSD(T) on a cluster": -0.29, "HSE06-D3(BJ)": -0.41, "rev-vdW-DF2": -0.33, "RPBE": -0.05, "ωB97M-V": -0.25}, "agreement": "The slab's 4 methods with dispersion agree on the sign, and span 0.16 eV, or 55% of r²SCAN+rVV10's value. RPBE, without dispersion, has the same sign as r²SCAN+rVV10.", "zero_point_term_to_add_eV": {"r²SCAN+rVV10": -0.1}}, {"quantity": "reaction energy before anything leaves", "definition": "The energy of the path's end less that of the reactants apart.", "eV": {"r²SCAN+rVV10": -0.33, "CCSD(T) on a cluster": -0.35, "HSE06-D3(BJ)": -0.47, "rev-vdW-DF2": -0.38, "RPBE": -0.02, "ωB97M-V": -0.31}, "agreement": "The slab's 4 methods with dispersion agree on the sign, and span 0.16 eV, or 48% of r²SCAN+rVV10's value.", "zero_point_term_to_add_eV": {"r²SCAN+rVV10": -0.06}}, {"quantity": "desorption energy of what leaves", "definition": "The energy of the products apart less that of the path's end. It includes the surface's relaxation afterwards, and no barrier to it was searched for.", "eV": {"r²SCAN+rVV10": 0.04, "CCSD(T) on a cluster": 0.06, "HSE06-D3(BJ)": 0.06, "rev-vdW-DF2": 0.05, "RPBE": -0.03, "ωB97M-V": 0.06}, "agreement": "The slab's 4 methods with dispersion agree on the sign, and span 0.02 eV.", "zero_point_term_to_add_eV": {"r²SCAN+rVV10": -0.04}}], "notes": ["No rate is given, since the barrier or the vibrations that were calculated don't support one."], "states": {"about": "All of these are r²SCAN+rVV10's, unless a key names another method. An atom's number is its place in the cell, and a bonded neighbour is any atom within about 1.3 times the sum of the covalent radii, which at a saddle can be a mere contact. Energies count from the surface before the step, with any arriving gas far away. An imaginary wavenumber is from DFT's curvature along a direction that the optimiser's model gave, so its size is a lower limit. Stiff vibrations are the harmonic ones above 1300 cm⁻¹, of the atoms around the reacting bonds alone. Bader's charges are left out where their basins were doubtful, and on a slab with covalent bonds between like atoms, where their signs can mislead. Löwdin's are on another scale, and are too positive by the electrons that their orbitals miss, as their mean shows. A slab's gap and edges are those of the whole thin slab at its k-points, surface states and underside included, so they aren't the material's own. Those points omit Γ, so they can overstate even the slab's gap, and serve only to compare states. Where a molecule has no bound empty level, its LUMO is a state of its box. The dipole is the whole cell's, and is positive where its positive end is on top.", "in_order": [{"state": "the surface before the step", "is": "a minimum", "lengths_Å": {"Si11–H159": 1.49}, "stiff_vibrations_per_cm": [2159, 2165], "bonded_neighbours_Å": {"Si11": "H159 1.49, Si23 2.33, Si27 2.33, Si12 2.40", "H159": "Si11 1.49"}, "loewdin_charges_e": {"Si11": 0.15, "H159": -0.04, "mean of all atoms": 0.04}, "gap_eV": {"r²SCAN+rVV10": 1.74, "HSE06-D3(BJ)": 2.22}, "band_edges_from_the_vacuum_eV": {"r²SCAN+rVV10": {"highest_filled": -5.13, "lowest_empty": -3.39}, "HSE06-D3(BJ)": {"highest_filled": -5.39, "lowest_empty": -3.17}}, "dipole_e_Å": 0.26}, {"state": "the arriving gas", "is": "a molecule of GeH₄", "lengths_Å": {"Ge161–H162": 1.52}, "stiff_vibrations_per_cm": [2165, 2175, 2176, 2176], "bonded_neighbours_Å": {"Ge161": "H162 1.52, H165 1.52, H164 1.52, H163 1.52", "H162": "Ge161 1.52"}, "loewdin_charges_e": {"Ge161": 0.39, "H162": -0.04, "mean of all atoms": 0.04}, "homo_lumo_gap_eV": {"r²SCAN+rVV10": 8.5, "HSE06-D3(BJ)": 8.66}}, {"state": "the path's start", "is": "a minimum", "energy_eV": -0.16, "lengths_Å": {"Ge161–Si11": 4.42, "H162–H159": 2.81, "Ge161–H162": 1.52, "Si11–H159": 1.49}, "stiff_vibrations_per_cm": [2150, 2160, 2162, 2165, 2167, 2176], "bonded_neighbours_Å": {"Si11": "H159 1.49, Si23 2.32, Si27 2.33, Si12 2.39", "H159": "Si11 1.49", "Ge161": "H163 1.52, H162 1.52, H165 1.52, H164 1.52", "H162": "Ge161 1.52"}, "loewdin_charges_e": {"Si11": 0.15, "H159": -0.05, "Ge161": 0.36, "H162": -0.04, "mean of all atoms": 0.04}, "gap_eV": {"r²SCAN+rVV10": 1.74, "HSE06-D3(BJ)": 2.22}, "dipole_e_Å": 0.26}, {"state": "the saddle", "is": "a saddle", "energy_eV": 2.43, "lengths_Å": {"Ge161–Si11": 2.82, "H162–H159": 1.15, "Ge161–H162": 1.84, "Si11–H159": 1.69}, "angles_deg": {"H162–Ge161–Si11": 34, "H159–Si11–Ge161": 79, "Ge161–H162–H159": 178, "Si11–H159–H162": 69}, "imaginary_wavenumber_per_cm": 1362, "stiff_vibrations_per_cm": [1387, 1638, 2083, 2116, 2135, 2162], "bonded_neighbours_Å": {"Si11": "H162 1.67, H159 1.69, Si23 2.33, Si12 2.39, Si27 2.42, Ge161 2.82", "H159": "Si11 1.69", "Ge161": "H163 1.53, H164 1.53, H165 1.53, H162 1.84, Si11 2.82", "H162": "Si11 1.67, Ge161 1.84"}, "loewdin_charges_e": {"Si11": 0.31, "H159": -0.12, "Ge161": 0.23, "H162": 0.1, "mean of all atoms": 0.04}, "gap_eV": {"r²SCAN+rVV10": 1.46, "HSE06-D3(BJ)": 1.88}, "dipole_e_Å": 0.35}, {"state": "the path's end", "is": "a minimum", "energy_eV": -0.33, "lengths_Å": {"Ge161–Si11": 2.38, "H162–H159": 0.74, "Ge161–H162": 3.39, "Si11–H159": 4.07}, "stiff_vibrations_per_cm": [2115, 2129, 2134, 2163, 4408], "bonded_neighbours_Å": {"Si11": "Si27 2.33, Si23 2.33, Si12 2.40, Ge161 2.38", "H159": "H162 0.74", "Ge161": "H165 1.53, H163 1.53, H164 1.53, Si11 2.38", "H162": "H159 0.74"}, "loewdin_charges_e": {"Si11": 0.04, "H159": 0.02, "Ge161": 0.24, "H162": 0.04, "mean of all atoms": 0.04}, "gap_eV": {"r²SCAN+rVV10": 1.74, "HSE06-D3(BJ)": 2.22}, "dipole_e_Å": 0.26}, {"state": "the surface after the step", "is": "a minimum", "lengths_Å": {"Ge161–Si11": 2.38}, "stiff_vibrations_per_cm": [2116, 2131, 2134, 2159], "bonded_neighbours_Å": {"Si11": "Si27 2.33, Si23 2.33, Si12 2.40, Ge161 2.38", "Ge161": "H163 1.53, H165 1.53, H164 1.53, Si11 2.38"}, "loewdin_charges_e": {"Si11": 0.04, "Ge161": 0.25, "mean of all atoms": 0.04}, "gap_eV": {"r²SCAN+rVV10": 1.74, "HSE06-D3(BJ)": 2.22}, "band_edges_from_the_vacuum_eV": {"r²SCAN+rVV10": {"highest_filled": -5.13, "lowest_empty": -3.4}, "HSE06-D3(BJ)": {"highest_filled": -5.4, "lowest_empty": -3.18}}, "dipole_e_Å": 0.26}, {"state": "the leaving gas", "is": "a molecule of H₂", "lengths_Å": {"H162–H159": 0.74}, "stiff_vibrations_per_cm": [4427], "bonded_neighbours_Å": {"H159": "H162 0.74", "H162": "H159 0.74"}, "loewdin_charges_e": {"H159": 0.04, "H162": 0.04, "mean of all atoms": 0.04}, "homo_lumo_gap_eV": {"r²SCAN+rVV10": 10.91, "HSE06-D3(BJ)": 11.49}}]}, "structures": {"about": "Positions in Å of the reacting groups and the atoms that hold them, with the vacuum along +z. The slab is periodic in its plane, so two bonded atoms may be printed a cell apart. The minima and saddles are r²SCAN+rVV10's.", "the path's start": "Si11 8.13 7.44 15.21; Si12 10.53 7.45 15.20; Si23 7.55 5.59 13.93; Si27 7.54 9.32 13.96; H159 7.57 7.41 16.58; Ge161 5.84 9.55 18.34; H162 7.30 9.28 18.66; H163 5.51 11.00 18.68; H164 5.60 9.32 16.85; H165 4.96 8.62 19.15", "the saddle": "Si11 8.23 7.34 15.27; Si12 10.62 7.49 15.20; Si23 7.52 5.56 13.93; Si27 7.54 9.28 14.00; H159 8.55 6.18 16.47; Ge161 6.59 8.26 17.37; H162 7.79 6.96 16.83; H163 7.37 9.21 18.28; H164 5.66 9.05 16.45; H165 5.77 7.31 18.25", "the path's end": "Si11 8.11 7.47 15.22; Si12 10.51 7.46 15.21; Si23 7.54 5.60 13.95; Si27 7.56 9.32 13.92; H159 9.69 5.20 18.21; Ge161 7.10 7.62 17.36; H162 9.31 5.48 18.78; H163 8.08 8.17 18.39; H164 5.91 8.59 17.28; H165 6.59 6.27 17.85"}, "notes_on_the_results": {"doubts": ["Another proposed path, which might be lower, came to nothing in DFT. The path has a hump, at which no saddle was found."]}, "run_times": ["relaxations with the learned potential PET-MAD and D3(BJ) (160 atoms): 23 s on 8 vCPUs (AMD EPYC).", "search for the step's paths with the learned potential PET-MAD and D3(BJ) (165 atoms): 8,500 s on 16 vCPUs (AMD EPYC).", "r²SCAN+rVV10 relaxation in our DFT code, with the learned potential PET-MAD choosing the steps, 4 runs (160 to 165 atoms): 53 to 146 s each on 16 vCPUs (AMD EPYC, Intel Xeon).", "r²SCAN+rVV10 single point in our DFT code, with a search for lower electronic states, 7 runs (160 to 165 atoms): 97 to 154 s each on 16 vCPUs (AMD EPYC, Intel Xeon).", "r²SCAN+rVV10 relaxation of a molecule in our DFT code, with the learned potential PET-MAD choosing the steps, 2 runs (2 to 5 atoms): 18 to 19 s each on 8 vCPUs (AMD EPYC, Intel Xeon).", "r²SCAN+rVV10 single point of a molecule in our DFT code, with a search for lower electronic states, 2 runs (2 to 5 atoms): 19 to 31 s each on 8 vCPUs (AMD EPYC, Intel Xeon).", "r²SCAN+rVV10 search for saddles and their ends in our DFT code, with the learned potential PET-MAD choosing the steps (165 atoms): 7,227 s on 16 vCPUs (AMD EPYC).", "rev-vdW-DF2 single point of a molecule in our DFT code, with a search for lower electronic states, 2 runs (2 to 5 atoms): 11 to 14 s each on 8 vCPUs (AMD EPYC, Intel Xeon).", "RPBE single point of a molecule in our DFT code, with a search for lower electronic states, 2 runs (2 to 5 atoms): 6 to 7 s each on 8 vCPUs (AMD EPYC, Intel Xeon).", "HSE06-D3(BJ) single point of a molecule in our DFT code, with a search for lower electronic states, 2 runs (2 to 5 atoms): 14 to 16 s each on 8 vCPUs (AMD EPYC, Intel Xeon).", "ωB97M-V single point of a molecule in our DFT code, with a search for lower electronic states, 2 runs (2 to 5 atoms): 36 to 46 s each on 8 vCPUs (AMD EPYC, Intel Xeon).", "rev-vdW-DF2 single point in our DFT code, with a search for lower electronic states (160 atoms): 97 s on 16 vCPUs (AMD EPYC).", "RPBE single point in our DFT code, with a search for lower electronic states (160 atoms): 101 s on 16 vCPUs (AMD EPYC).", "HSE06-D3(BJ) single point in our DFT code, with a search for lower electronic states (160 atoms): 19 s on one H200.", "ωB97M-V single point in our DFT code, with a search for lower electronic states (160 atoms): 62 s on one H200.", "rev-vdW-DF2 single points on 4 structures in our DFT code, with a search for lower electronic states (165 atoms): 252 s on 16 vCPUs (AMD EPYC).", "RPBE single points on 4 structures in our DFT code, with a search for lower electronic states (165 atoms): 222 s on 16 vCPUs (AMD EPYC).", "HSE06-D3(BJ) single points on 4 structures in our DFT code, with a search for lower electronic states (165 atoms): 3,042 s on 16 vCPUs (AMD EPYC).", "a run of our DFT code that needed more memory (163 atoms): 1,723 s on 16 vCPUs (Intel Xeon).", "ωB97M-V single points on 4 structures in our DFT code, with a search for lower electronic states (165 atoms): 14,205 s on 32 vCPUs (Intel Xeon).", "r²SCAN+rVV10 force constants by finite differences in our DFT code, 5 runs (160 to 165 atoms): 660 to 3,604 s each on 16 vCPUs (Intel Xeon).", "r²SCAN+rVV10 force constants by finite differences in our DFT code, 2 runs (2 to 5 atoms): 38 to 53 s each on 8 vCPUs (AMD EPYC, Intel Xeon).", "single points of a molecule or a capped cluster in HSE06-D3(BJ), ωB97M-V, r²SCAN+rVV10, in a triple-zeta basis, in our DFT code, 7 runs (2 to 19 atoms): 4 to 29 s each on 8 vCPUs (AMD EPYC, AMD EPYC 9755, Intel Xeon).", "CCSD(T) of a molecule or a capped cluster in a triple-zeta basis, with MP2 in a quadruple-zeta one, in our DFT code, 3 runs (2 to 14 atoms): 5 to 36 s each on 8 vCPUs (AMD EPYC, Intel Xeon).", "CCSD(T) of a molecule or a capped cluster in a triple-zeta basis, with MP2 in a quadruple-zeta one, in our DFT code, 4 runs (17 to 19 atoms): 68 to 116 s each on 16 vCPUs (AMD EPYC, AMD EPYC 9755, Intel Xeon)."]}